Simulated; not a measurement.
{"formula": "BaGe", "space_group": "Cmcm", "property": "Seebeck coefficient against doping and temperature", "of": {"carriers": "electrons"}, "method": {"name": "Boltzmann equation at a constant relaxation time, on r²SCAN's bands with spin–orbit coupling", "program": "The DFT code and BoltzTraP2 26.3.1", "known_error": "In our tests on six undoped semimetals at 300 K, it had the wrong sign in four, and missed the measured coefficients by 9 to 177 μV/K. In later tests with the DFT code on ScAs and WSi₂, whose bands overlap by over 1 eV, it had the right signs, and missed their small coefficients by up to 7 μV/K. Our only test on a doped crystal whose bands overlap by over 0.1 eV in r²SCAN was Cu₃SbSe₄, which is really a semiconductor, and there it missed measured coefficients by up to 340 μV/K."}, "notes": ["BoltzTraP2 interpolated the bands from 817 k-points that symmetry leaves distinct, and misses further points near the edges by about 7 meV.", "Each mass is that of one parabolic band with as many electrons and the same conductivity or Seebeck coefficient. Those are of the electrons alone, and count the undoped crystal's own among them.", "The values without an axis are for grains of all orientations side by side.", "While one sign of carrier conducts, the coefficient depends on how the relaxation time changes with energy, and not on its length. The second set of values has scattering in proportion to the density of states, which in doped crystals missed measurements by more, nearly always falling short, and sometimes had the wrong sign. Among undoped semimetals it had the measured sign in CoSi, NbP, NbAs, TaAs and ScAs, but on r²SCAN's bands not in Fe₂VAl.", "Doping only moves the Fermi level in the static crystal's bands, which is crude at 10²¹ per cm³. Phonon drag and polarons are left out, and whether the crystal can be so doped or so heated isn't calculated."], "caution": "Some of these results are doubtful; see the notes after them.", "structure": {"cell": {"a": 5.08, "b": 12.061, "c": 4.322}, "sites": [["Ba", "4c", 0, 0.1365, 0.25], ["Ge", "4c", 0, 0.4361, 0.25]], "relaxed_in": "r²SCAN", "starting_structure": "a measured one from the Crystallography Open Database"}, "values": {"net_doping_per_cm3": [1e+18, 1e+19, 1e+20, 1e+21], "seebeck_coefficient_microvolt_per_K": {"300 K": [-9, -9, -11, -19], "600 K": [-14, -14, -17, -37], "900 K": [-19, -20, -23, -48]}, "seebeck_coefficient_with_scattering_by_density_of_states_microvolt_per_K": {"300 K": [42, 42, 36, 7], "600 K": [51, 51, 51, 32], "900 K": [45, 45, 47, 48]}, "seebeck_coefficient_by_axis_microvolt_per_K": {"a": {"300 K": [-4, -4, -4, -13], "600 K": [-8, -8, -10, -26], "900 K": [-10, -11, -13, -33]}, "b": {"300 K": [-72, -72, -70, -47], "600 K": [-113, -113, -112, -94], "900 K": [-145, -145, -145, -128]}, "c": {"300 K": [-4, -4, -6, -15], "600 K": [-5, -5, -8, -28], "900 K": [-8, -8, -11, -37]}}, "conductivity_over_relaxation_time_1e18_per_ohm_m_s": {"300 K": [68, 68, 69, 85], "600 K": [71, 72, 72, 87], "900 K": [76, 76, 77, 90]}, "conductivity_over_relaxation_time_by_axis_1e18_per_ohm_m_s": {"a": {"300 K": [63, 63, 63, 68], "600 K": [64, 64, 64, 71], "900 K": [66, 66, 67, 74]}, "b": {"300 K": [14, 14, 16, 35], "600 K": [16, 16, 17, 35], "900 K": [18, 18, 19, 36]}, "c": {"300 K": [130, 130, 130, 150], "600 K": [140, 140, 140, 150], "900 K": [140, 140, 150, 160]}}, "undoped_seebeck_coefficient_microvolt_per_K": {"300 K": -9, "600 K": -13, "900 K": -19}, "undoped_seebeck_coefficient_with_scattering_by_density_of_states_microvolt_per_K": {"300 K": 42, "600 K": 51, "900 K": 45}, "undoped_seebeck_coefficient_by_axis_microvolt_per_K": {"a": {"300 K": -4, "600 K": -8, "900 K": -10}, "b": {"300 K": -72, "600 K": -113, "900 K": -145}, "c": {"300 K": -4, "600 K": -5, "900 K": -8}}, "undoped_conductivity_over_relaxation_time_1e18_per_ohm_m_s": {"300 K": 68, "600 K": 71, "900 K": 76}, "undoped_conductivity_over_relaxation_time_by_axis_1e18_per_ohm_m_s": {"a": {"300 K": 63, "600 K": 64, "900 K": 66}, "b": {"300 K": 14, "600 K": 16, "900 K": 18}, "c": {"300 K": 130, "600 K": 140, "900 K": 140}}, "undoped_carriers_of_each_sign_per_cm3": {"300 K": 3.2e+20, "600 K": 3.8e+20, "900 K": 4.8e+20}, "fermi_level_above_the_conduction_band_bottom_eV": {"300 K": [0.27, 0.27, 0.28, 0.38], "600 K": [0.25, 0.25, 0.27, 0.37], "900 K": [0.23, 0.23, 0.24, 0.35]}, "conductivity_mass_in_electron_masses": {"300 K": [0.36, 0.36, 0.38, 0.5], "600 K": [0.4, 0.41, 0.42, 0.53], "900 K": [0.47, 0.47, 0.48, 0.57]}, "seebeck_mass_in_electron_masses": {"300 K": [1.2, 1.2, 1.3, 1.7], "600 K": [1.3, 1.3, 1.3, 1.8], "900 K": [1.4, 1.5, 1.5, 1.8]}, "highest_power_factor_over_relaxation_time_1e10_W_per_m_K2_s": {"300 K": 3.0, "600 K": 12, "900 K": 21}, "doping_at_that_power_factor_per_cm3": {"300 K": 1e+21, "600 K": 1e+21, "900 K": 1e+21}, "seebeck_coefficient_at_that_power_factor_microvolt_per_K": {"300 K": -19, "600 K": -37, "900 K": -48}, "overlap_of_these_bands_eV": 0.5}, "ground_state": {"method": "r²SCAN", "program": "dft", "energy_above_hull_meV_per_atom": 0, "magnetic_order": "none"}, "notes_on_the_results": {"notes": ["The undoped crystal's own electrons and holes change the coefficient by 10 μV/K or more up to 10²¹ per cm³ at 300 K, up to 10²¹ at 600 K and up to 10²¹ at 900 K, and the second set's often at heavier doping and lower temperature too. Those values hang on the overlap, and on giving electrons and holes the same relaxation time. r²SCAN can close a real gap. HSE06 gives these bands no gap.", "The bands have an overlap of 0.50 eV, against an overlap of 0.52 eV without spin–orbit coupling. A narrow gap or an overlap can change much with the method, and these results with it.", "Within 0.3 eV of their bottom, the conduction bands have minima at a point near k = (0.21, 1, 0) (2 valleys), at a point near k = (0, 0.19, 0.36) (2 valleys, 0.22 eV higher) and at the zone-boundary point k = (0, 1, 0) (one valley, 0.24 eV higher). Here k is in the reciprocal axes of the conventional cell. Valleys with a barrier of under 15 meV between them count as one.", "If the real crystal has a gap, even HSE06 may leave it too narrow or closed, since the structure was relaxed without one, which can move the bonds that set it.", "The undoped values hang on the overlap, and the coefficient above all on the assumption that electrons and holes have the same relaxation time. At 300, 600 and 900 K the two sets disagree even in its sign, so the bands alone don't settle it.", "The highest power factor is sought among the dopings of 10¹⁷ to 10²¹ per cm³ that give the coefficient the carriers' own sign, and leave the Fermi level within 0.5 eV of the overlap. At 300, 600 and 900 K it is still rising at one of those limits. At 300, 600 and 900 K its coefficient is under 100 μV/K in size, so the carriers' own conduction of heat would leave a poor thermoelectric."]}, "run_times": {"this_property": ["r²SCAN+SOC single point with band energies, 4 runs (4 atoms, 384 k-points): from 11 s (bands at 60 k-points) to 26 s (bands at 269 k-points) on 16 vCPUs (AMD EPYC), summing to 75 s.", "BoltzTraP2, band interpolation and Boltzmann transport (4 atoms, 6 bands, 817 irreducible k-points): 27 s on 4 vCPUs (AMD EPYC).", "BoltzTraP2, band interpolation and search for valleys (4 atoms, 6 bands, 817 irreducible k-points): 24 s on 4 vCPUs (AMD EPYC).", "Together these used 23 vCPU-minutes."]}}